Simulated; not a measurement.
{"material": "amorphous SiO₂/largely crystalline HfO₂ with an oxide layer of 50% Nb and 50% Sc", "family": "dipole layers between amorphous silica and largely crystalline hafnia", "design": {"dopant": "Sc", "codopant": "Nb", "share": 50}, "added_cations_1e14_per_cm2": {"Nb": 3.63, "Sc": 3.63}, "method": "Learned potentials made this structure. NEP89 quenched the two films, and PET-MAD relaxed them, and then, with every mass set to 25 u, melted the middle of the stack at 5000 K, held it at 3200 K for 4.5 ps, cooled it to 1400 K in 9 ps and then to 100 K, and relaxed it. r²SCAN at 500 eV (PAW, Γ point, dipole correction) then relaxed it for up to 12 steps, towards 0.12 eV/Å. Atoms tagged 0 stayed where the potentials put them, and those tagged 2 moved as one body. The undoped stacks' and crystalline oxides' values were calculated beforehand in the DFT code, with the same PAW files. A threshold shift is the vacuum step of a blank, which is the same stack with a layer of HfO₂, less this stack's.", "check_against_measurements": "This method missed its check: for six elements, differences between mean shifts were 0.32 V off, where 0.25 was allowed and predicting no change gives 0.44. That supports a large change's direction, and not its size. The other quantities are unchecked. No measured shift was compared for Nb. Measured with Sc alone, in other stacks: −0.05 V for a whole film of its oxide, with fixed charge taken out (Adachi et al., ECS Transactions 11(4), 157, 2007).", "limits": "There is no silicon channel, gate metal or fixed charge, and the layer was put at the interface by hand. The potentials have no explicit long-range electrostatics. PET-MAD's energies favour large dipoles more than r²SCAN's do, so it probably exaggerates differences between layers. The slab's free faces can set its gap. The melt's height is fixed by an assumed volume for each oxide, which the added thickness mostly repeats.", "note": "This is one small glass. Its step scatters from glass to glass by 0.6 to 1.2 V, depending on the layer, so only the mean of many is a prediction. A state's shares are as the DFT code divides it among the atoms, and another division would give other shares.", "zero_of_the_shifts": "The blank only adds HfO₂ to HfO₂, which should shift nothing, yet its vacuum step lies 0.26 ± 0.05 V from that of the stack with no layer, for an unknown cause. So the zero of these shifts is unsure by about that much, and those from the blank were mostly more negative than the measured ones. This layer's mean shift is negative from the blank and positive from the stack with no layer, so the calculation doesn't show which way it moves a threshold.", "threshold_shift_of_all_cells_V": {"mean": -0.1, "standard_error": 0.065, "cells": 128, "mean_from_the_stack_with_no_layer": 0.164}, "r2SCAN": {"vacuum_step_hafnia_less_silica_eV": -1.873, "slab_gap_eV": 3.385, "highest_filled_state_shares": {"O": 0.92, "Si": 0.0, "Hf": 0.0, "Nb": 0.02, "Sc": 0.06}, "lowest_empty_state_shares": {"O": 0.3, "Si": 0.0, "Hf": 0.02, "Nb": 0.66, "Sc": 0.01}, "threshold_shift_V": 0.989, "largest_force_left_eV_per_angstrom": 0.12, "dopants": {"Nb": {"effective_coordination_number": 4.47, "oxygen_bond_angstrom": 1.9, "share_of_its_oxygens_on_Si": 0.24, "share_of_its_oxygens_on_Hf": 0.41}, "Sc": {"effective_coordination_number": 4.3, "oxygen_bond_angstrom": 2.029, "share_of_its_oxygens_on_Si": 0.44, "share_of_its_oxygens_on_Hf": 0.31}}, "Si_O_Si_bridges": 43, "oxygens_on_one_Si": 10, "O_O_bonds": 0}, "structure_from_the_learned_potentials": {"cell_angstrom": [10.5, 10.5, 29.0], "elements": "O Si O O O O Si O O O Si O O Si O O Si Si Si O O Si O O O Si Si O Si O O O Si O O Si Si O O Si O Si O Si O O O O Si Si O O Si O O Si O O Si O O O O O O O Si O O O Si O O O Hf O O O O O Hf O O Hf O O Hf O O O Hf O O O Hf O O O Hf O Hf O O O O O O O O O O O Hf O O Hf Hf Hf O O Hf O O Hf Hf Hf Hf Hf Hf Hf O O O Hf Hf Hf O O O O O O Hf O Nb O Nb O O Nb O O Sc O O O O Sc O Nb O O Sc O O O O Sc", "tags": "010010001011001101110100101100110100100110001000000100100001011101101111112212221112112212212112212111222112122222112122222121222111111121111212111111111111111111111111", "positions_angstrom": [[7.891, 5.193, 6.289], [9.36, 1.802, 10.256], [6.822, 0.282, 8.019], [1.609, 0.13, 7.97], [1.595, 1.685, 10.297], [0.536, 1.276, 5.848], [8.693, 3.921, 6.953], [8.406, 7.182, 7.99], [4.32, 8.184, 11.916], [0.491, 7.145, 7.883], [8.938, 4.641, 10.057], [7.808, 1.803, 9.819], [2.058, 3.404, 5.339], [9.74, 7.282, 8.929], [9.723, 6.081, 10.06], [6.99, 9.02, 10.071], [4.563, 2.6, 8.228], [3.77, 7.451, 13.268], [3.426, 5.022, 11.536], [7.423, 4.828, 10.572], [5.439, 8.671, 7.722], [9.9, 9.422, 11.204], [3.94, 5.146, 5.2], [1.858, 6.798, 5.61], [2.984, 5.493, 10.055], [4.308, 0.776, 5.899], [6.163, 5.784, 10.812], [0.668, 9.31, 12.205], [6.03, 9.64, 8.873], [7.02, 7.79, 5.816], [6.582, 9.386, 12.877], [2.853, 10.206, 11.38], [7.302, 1.797, 8.285], [10.007, 8.698, 9.734], [4.41, 7.724, 5.455], [0.564, 7.515, 6.286], [7.195, 8.522, 11.63], [9.622, 7.086, 5.658], [4.414, 2.258, 5.15], [3.774, 9.109, 10.665], [9.57, 0.527, 11.234], [1.221, 1.483, 8.772], [6.127, 2.892, 8.326], [3.434, 6.524, 5.936], [5.045, 4.952, 11.638], [3.928, 3.719, 7.273], [5.436, 10.142, 5.542], [4.317, 1.161, 7.491], [8.194, 6.815, 6.41], [3.628, 3.622, 5.684], [8.135, 2.38, 7.001], [2.962, 6.114, 12.721], [0.884, 2.815, 6.268], [3.536, 6.479, 7.546], [10.084, 1.458, 8.856], [1.424, 10.497, 6.348], [8.848, 4.271, 8.514], [2.868, 0.084, 5.611], [5.616, 8.594, 6.106], [9.628, 3.346, 10.807], [0.703, 9.109, 6.029], [6.716, 6.994, 11.72], [2.797, 3.7, 12.204], [4.796, 10.081, 9.849], [10.112, 3.799, 6.18], [4.054, 2.579, 9.738], [3.789, 6.579, 9.118], [1.507, 2.741, 7.785], [5.377, 6.362, 9.491], [8.764, 8.577, 11.958], [6.837, 9.537, 14.483], [3.222, 8.032, 9.6], [2.016, 8.637, 17.23], [4.968, 8.785, 17.877], [10.08, 0.589, 22.32], [8.332, 9.973, 22.033], [10.041, 0.941, 20.203], [6.58, 9.651, 23.845], [8.331, 7.249, 21.841], [8.328, 2.0, 21.834], [10.084, 4.862, 18.543], [4.802, 3.728, 18.203], [6.61, 3.289, 19.915], [4.829, 8.504, 23.422], [10.179, 6.121, 20.218], [7.979, 8.661, 17.882], [1.329, 8.505, 23.426], [1.329, 4.727, 22.036], [4.336, 3.486, 14.819], [4.829, 9.974, 22.031], [8.329, 3.251, 23.42], [7.91, 0.94, 17.939], [8.33, 4.724, 22.034], [1.344, 3.698, 18.186], [8.469, 7.712, 19.79], [3.081, 1.958, 23.789], [3.084, 7.21, 23.798], [8.41, 6.232, 18.476], [6.58, 5.838, 22.325], [3.009, 0.811, 20.042], [8.45, 7.195, 16.55], [1.344, 0.947, 18.014], [4.827, 4.726, 22.034], [6.576, 7.21, 23.793], [6.579, 1.959, 23.788], [3.119, 6.1, 20.211], [10.051, 5.802, 16.648], [4.826, 7.251, 21.838], [3.06, 8.683, 19.696], [4.827, 2.0, 21.834], [10.076, 1.957, 23.792], [1.329, 9.975, 22.033], [3.079, 0.589, 22.319], [1.326, 7.253, 21.843], [6.762, 5.949, 16.635], [8.391, 2.189, 19.704], [8.331, 8.503, 23.424], [3.066, 4.776, 18.641], [3.078, 9.651, 23.846], [1.326, 2.002, 21.836], [4.828, 3.251, 23.42], [10.081, 9.65, 23.849], [10.077, 7.208, 23.802], [1.332, 7.607, 19.816], [10.079, 5.841, 22.328], [1.232, 2.147, 19.72], [1.328, 3.253, 23.422], [6.581, 0.588, 22.318], [3.078, 5.841, 22.326], [6.508, 10.011, 18.568], [10.197, 8.646, 19.617], [3.071, 3.337, 20.034], [6.642, 0.781, 20.191], [6.598, 4.823, 18.445], [4.787, 7.467, 19.665], [4.842, 2.253, 19.722], [6.579, 4.399, 23.847], [6.351, 6.023, 20.076], [6.552, 8.611, 20.019], [8.351, 3.706, 18.145], [2.228, 6.087, 15.455], [10.079, 4.398, 23.85], [3.113, 10.21, 18.189], [3.077, 4.399, 23.849], [1.271, 1.537, 16.085], [1.414, 6.271, 18.266], [2.01, 10.111, 13.286], [4.743, 7.005, 14.425], [4.899, 0.82, 18.255], [8.137, 1.379, 16.09], [7.077, 8.128, 15.284], [3.099, 0.793, 16.274], [5.305, 7.249, 16.277], [6.728, 2.344, 15.609], [8.178, 10.447, 14.86], [4.522, 6.248, 18.022], [1.698, 3.093, 15.331], [4.607, 1.583, 15.117], [0.898, 0.34, 14.632], [1.104, 7.16, 16.421], [10.064, 3.395, 19.976], [5.604, 10.3, 15.16], [3.209, 1.861, 11.295], [2.733, 8.541, 13.961], [10.143, 8.066, 15.691], [3.275, 1.048, 13.403], [9.852, 2.093, 16.141], [2.829, 4.409, 14.306]]}, "structure_after_r2SCAN": {"cell_angstrom": [10.5, 10.5, 29.0], "elements": "O Si O O O O Si O O O Si O O Si O O Si Si Si O O Si O O O Si Si O Si O O O Si O O Si Si O O Si O Si O Si O O O O Si Si O O Si O O Si O O Si O O O O O O O Si O O O Si O O O Hf O O O O O Hf O O Hf O O Hf O O O Hf O O O Hf O O O Hf O Hf O O O O O O O O O O O Hf O O Hf Hf Hf O O Hf O O Hf Hf Hf Hf Hf Hf Hf O O O Hf Hf Hf O O O O O O Hf O Nb O Nb O O Nb O O Sc O O O O Sc O Nb O O Sc O O O O Sc", "tags": "010010001011001101110100101100110100100110001000000100100001011101101111112212221112112212212112212111222112122222112122222121222111111121111212111111111111111111111111", "positions_angstrom": [[7.891, 5.193, 6.289], [9.35, 1.819, 10.26], [6.822, 0.282, 8.019], [1.609, 0.13, 7.97], [1.606, 1.649, 10.296], [0.536, 1.276, 5.848], [8.693, 3.921, 6.953], [8.406, 7.182, 7.99], [4.255, 8.071, 11.83], [0.491, 7.145, 7.883], [8.899, 4.652, 10.055], [7.8, 1.802, 9.82], [2.058, 3.404, 5.339], [9.74, 7.282, 8.929], [9.688, 6.09, 10.067], [6.986, 9.01, 10.053], [4.563, 2.6, 8.228], [3.552, 7.318, 13.088], [3.347, 4.963, 11.395], [7.37, 4.825, 10.551], [5.439, 8.671, 7.722], [9.848, 9.43, 11.198], [3.94, 5.146, 5.2], [1.858, 6.798, 5.61], [2.963, 5.398, 9.899], [4.308, 0.776, 5.899], [6.118, 5.796, 10.811], [0.65, 9.249, 12.138], [6.03, 9.64, 8.873], [7.02, 7.79, 5.816], [6.392, 9.389, 12.788], [2.84, 10.152, 11.387], [7.302, 1.797, 8.285], [9.944, 8.702, 9.734], [4.41, 7.724, 5.455], [0.564, 7.515, 6.286], [7.137, 8.529, 11.615], [9.622, 7.086, 5.658], [4.414, 2.258, 5.15], [3.728, 9.064, 10.628], [9.568, 0.542, 11.238], [1.221, 1.483, 8.772], [6.127, 2.892, 8.326], [3.434, 6.524, 5.936], [4.959, 4.993, 11.613], [3.928, 3.719, 7.273], [5.436, 10.142, 5.542], [4.317, 1.161, 7.491], [8.194, 6.815, 6.41], [3.628, 3.622, 5.684], [8.135, 2.38, 7.001], [2.681, 6.08, 12.44], [0.884, 2.815, 6.268], [3.536, 6.479, 7.546], [10.084, 1.483, 8.865], [1.424, 10.497, 6.348], [8.848, 4.271, 8.514], [2.868, 0.084, 5.611], [5.616, 8.594, 6.106], [9.589, 3.363, 10.822], [0.703, 9.109, 6.029], [6.718, 6.984, 11.719], [2.792, 3.623, 12.086], [4.776, 10.045, 9.851], [10.112, 3.799, 6.18], [4.068, 2.578, 9.739], [3.766, 6.573, 9.098], [1.507, 2.741, 7.785], [5.351, 6.404, 9.498], [8.69, 8.653, 11.997], [6.533, 9.437, 14.415], [3.145, 8.012, 9.559], [1.55, 8.227, 17.112], [4.596, 8.333, 17.578], [9.687, 0.117, 21.995], [7.939, 9.5, 21.708], [9.637, 0.498, 19.902], [6.187, 9.178, 23.52], [7.938, 6.777, 21.516], [7.935, 1.527, 21.509], [9.686, 4.435, 18.15], [4.437, 3.251, 17.887], [6.243, 2.871, 19.589], [4.436, 8.031, 23.097], [9.796, 5.632, 19.872], [7.636, 8.233, 17.634], [0.936, 8.033, 23.101], [0.936, 4.254, 21.711], [3.994, 3.481, 14.984], [4.436, 9.501, 21.706], [7.936, 2.778, 23.095], [7.539, 0.545, 17.697], [7.937, 4.252, 21.708], [1.006, 3.145, 17.69], [8.089, 7.234, 19.478], [2.688, 1.486, 23.464], [2.691, 6.737, 23.473], [8.035, 5.769, 18.134], [6.186, 5.366, 22.0], [2.618, 0.363, 19.764], [8.046, 6.852, 16.226], [0.93, 0.477, 17.768], [4.434, 4.253, 21.709], [6.183, 6.738, 23.468], [6.186, 1.486, 23.462], [2.724, 5.627, 19.868], [9.657, 5.451, 16.292], [4.433, 6.778, 21.513], [2.703, 8.24, 19.441], [4.434, 1.527, 21.508], [9.683, 1.484, 23.467], [0.936, 9.502, 21.708], [2.686, 0.117, 21.994], [0.933, 6.78, 21.518], [6.398, 5.589, 16.3], [8.002, 1.751, 19.406], [7.938, 8.03, 23.099], [2.697, 4.308, 18.276], [2.685, 9.179, 23.521], [0.933, 1.529, 21.511], [4.435, 2.778, 23.094], [9.688, 9.177, 23.524], [9.684, 6.735, 23.477], [0.984, 7.134, 19.472], [9.686, 5.368, 22.002], [0.832, 1.671, 19.404], [0.935, 2.78, 23.097], [6.188, 0.115, 21.993], [2.685, 5.368, 22.001], [6.131, 9.569, 18.258], [9.826, 8.151, 19.334], [2.66, 2.89, 19.669], [6.256, 0.345, 19.886], [6.2, 4.391, 18.079], [4.404, 7.029, 19.359], [4.479, 1.816, 19.422], [6.186, 3.926, 23.522], [5.983, 5.572, 19.734], [6.16, 8.171, 19.715], [7.942, 3.239, 17.75], [1.862, 5.974, 15.097], [9.686, 3.925, 23.524], [2.678, 9.835, 17.937], [2.684, 3.926, 23.524], [0.982, 1.558, 15.94], [1.027, 5.758, 17.921], [1.932, 10.075, 13.261], [4.446, 6.608, 14.175], [4.521, 0.366, 18.007], [7.821, 1.302, 15.968], [6.685, 7.949, 15.094], [2.77, 0.757, 16.177], [4.911, 6.854, 16.032], [6.407, 2.271, 15.469], [7.883, 10.322, 14.812], [4.159, 5.778, 17.713], [1.338, 3.002, 14.938], [4.355, 1.564, 15.13], [0.714, 0.264, 14.517], [0.666, 6.827, 16.145], [9.703, 2.955, 19.552], [5.316, 10.2, 15.117], [3.241, 1.767, 11.261], [2.681, 8.477, 13.879], [9.733, 7.761, 15.416], [3.157, 1.048, 13.381], [9.552, 1.963, 15.957], [2.608, 4.318, 14.096]]}, "run_times": ["melt and quench of 2 cells with the learned potential PET-MAD, 64 runs (168 atoms): 2,104 to 5,550 s each on 4 vCPUs (AMD EPYC, Intel Xeon).", "r²SCAN relaxation, 128 runs (168 atoms): 101 to 1,248 s each on 16 vCPUs (AMD EPYC, Intel Xeon).", "HSE06 single point, 4 runs (168 atoms): 422 to 907 s each on 16 vCPUs (AMD EPYC, Intel Xeon)."]}